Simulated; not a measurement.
{"formula": "SbS2", "space_group": "C2/m", "property": "quasiparticle band gap", "method": {"name": "G₀W₀ from r²SCAN, without phonons or spin–orbit coupling, but for the values that name the coupling", "program": "dft", "known_error": "In our tests on 16 semiconductors with heavy atoms, none an oxide, G₀W₀ from r²SCAN missed the measured band gap by 0.2 eV on average without spin–orbit coupling, and by 0.13 with it."}, "notes": ["For the gap with spin–orbit coupling, each band edge is moved as the coupling moves it in r²SCAN.", "The DFT code gives the quasiparticle levels, and our own scripts extrapolate them in plane waves and k-points and interpolate them onto a denser mesh of k-points.", "Coordinates of k are in the reciprocal axes of the conventional cell."], "values": {"band_gap_eV": 1.73, "gap_type": "indirect", "valence_top_at": "near k = (0.99, 0.26, −0.49)", "conduction_bottom_at": "zone-boundary point k = (1, 0, 0)", "least_direct_gap_eV": 2.13, "least_direct_gap_at": "near k = (0.89, 0.25, −0.48)", "numerical_error_eV": 0.06, "quasiparticle_weight_at_valence_top": 0.76, "quasiparticle_weight_at_conduction_bottom": 0.78, "gap_between_the_same_states_in_r²SCAN_eV": 1.33, "gap_between_the_same_states_with_bare_exchange_eV": 6.2, "band_gap_with_spin_orbit_eV": 1.7, "least_direct_gap_with_spin_orbit_eV": 2.07}, "structure": {"cell": {"a": 15.302, "b": 3.91, "c": 11.586, "beta": 124.03}, "sites": [["Sb", "4i", 0.1174, 0, 0.4148], ["Sb", "4i", 0.1868, 0, 0.0783], ["S", "4i", 0.168, 0, 0.8527], ["S", "4i", 0.2874, 0, 0.6442], ["S", "4i", 0.4187, 0, 0.4486], ["S", "4i", 0.4686, 0, 0.0597]], "relaxed_in": "r²SCAN+rVV10", "starting_structure": "a calculated one from the Open Quantum Materials Database"}, "ground_state": {"method": "r²SCAN+rVV10", "program": "dft", "energy_above_hull_meV_per_atom": 7, "band_gap_eV": 1.3, "band_gap_with_spin_orbit_eV": 1.27, "magnetic_order": "none"}, "notes_on_the_results": {"notes": ["G₀W₀ starts from r²SCAN without rVV10, whose gap on this structure is 1.33 eV.", "On 54 k-points, with the screening and the empty bands cut off at 100 eV, G₀W₀'s gap is an unconverged 1.61 eV. Extrapolating the mesh, from 24 and 54 points, changes that by −0.01 eV. Extrapolating the basis, by runs with harder PAW files and cutoffs of up to 260 eV on a coarser mesh, and by a remainder that is fitted to higher cutoffs in small cells, changes it by +0.13 eV. An edge lies between the mesh's points, where the correction is interpolated. The numerical error is about ±0.06 eV, mostly from the basis."]}, "run_times": {"this_property": ["G₀W₀@r²SCAN quasiparticle energies with their ground state, 2 runs (12 atoms): 19 s (24 k-points, 706 bands, 100 eV screening cutoff) and 72 s (4 k-points, 2,800 bands, 260 eV screening cutoff) on 16 vCPUs (AMD EPYC).", "G₀W₀@r²SCAN quasiparticle energies with their ground state (12 atoms, 54 k-points, 706 bands, 100 eV screening cutoff): 36 s on 60 vCPUs (Intel Xeon).", "G₀W₀@r²SCAN quasiparticle energies with their ground state, 3 runs (12 atoms, 4 k-points): from 14 s (706 bands, 100 eV screening cutoff) to 54 s (1,448 bands, 165 eV screening cutoff) on 4 vCPUs (AMD EPYC), summing to 1.7 min.", "r²SCAN+rVV10 single point with band energies, 2 runs (12 atoms, 36 k-points): 8 s (bands at 3 k-points) and 10 s (bands at 22 k-points) on 4 vCPUs (AMD EPYC).", "r²SCAN single point, 2 runs (12 atoms): 7 s (36 k-points) and 11 s (144 k-points) on 4 vCPUs (AMD EPYC).", "r²SCAN single point with band energies (12 atoms, 36 k-points, bands at 99 k-points): 7 s on 16 vCPUs (AMD EPYC).", "r²SCAN single point with band energies, 3 runs (12 atoms, 36 k-points): from 12 s (bands at 29 k-points) to 15 s (bands at 49 k-points) on 4 vCPUs (AMD EPYC), summing to 41 s.", "r²SCAN+SOC single point with band energies (12 atoms, 36 k-points, with a search for the band edges over many further k-points): 9 s on 16 vCPUs (AMD EPYC).", "r²SCAN single point with band energies (12 atoms, 36 k-points, bands at 3 k-points): 7 s on 4 vCPUs (AMD EPYC).", "Together these used 77 vCPU-minutes."]}}